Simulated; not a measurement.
{"formula": "Cs5Nb2S4Cl9", "space_group": "Immm", "property": "point defect", "of": {"defect": "Cs vacancy", "site": ["Cs", "2a", 0, 0, 0]}, "method": {"name": "r²SCAN+rVV10 supercell at one k-point, searched from several starting structures in PBEsol, corrected for its size, and set against HSE06's band edges", "program": "VASP 6.6.1, with our DFT code for the band edges and the permittivity, and pydefect 0.10.1 for the correction", "known_error": "This sort of defect wasn't checked systematically, but donors' levels deeper than 0.1 eV were 0.4 eV from measured ones on average, and anion vacancies' 0.6 eV, and localised holes were up to 0.8 eV too deep; formation energies were 0.5 eV off for Schottky and Frenkel pairs, nearly all in halides, and a like calculation of neutral oxygen vacancies was 0.8 eV off."}, "notes": ["Charges from +3 to −1 were calculated, in a supercell of 60 atoms whose images lie 10.3 Å apart. There, at one mean-value k-point, away from Γ, VASP relaxed twelve defect structures with PBEsol, and then, with r²SCAN+rVV10, the best at each charge that the defect held. A relaxation stops, often at its first step in the second functional, once it is predicted to gain under 4 meV more in the first or 8 meV in the second, and that gain is counted. One that runs out of steps may have up to 50 meV left. The size correction (after Kumagai and Oba) uses a static permittivity of 5.6 to 6.2 by axis. Of two sites it is on the one that is lowest at a charge of +1, by 0.19 eV in PBEsol. Its other charges were started only there, and on another site its levels may differ.", "The remaining notes are on the crystal's structure and ground state.", "The gap in r²SCAN+rVV10 is typically 20 to 30% too narrow, by our tests."], "caution": "Some of these results are doubtful; see the notes after them.", "values": {"host_band_gap_eV": 2.69, "stable_charges": [0, -1], "further_charges_may_be_stable": true, "transition_levels": [{"charges": "0/-1", "above_valence_band_eV": 0.96, "below_conduction_band_eV": 1.73, "kind": "hole localised at the defect"}], "formation_energy_with_fermi_level_at_valence_band_top_eV": {"0": 0.35, "-1": 1.31}, "formation_energy_with_fermi_level_in_mid_gap_eV": -0.04, "growth_for_these_energies": {"favours_the_defect": "most", "chemical_potentials_from_elements_at_0_K_eV": {"Cs": -3.36}, "in_equilibrium_with": ["elemental S", "solid NbS₃ from the Materials Project", "solid Cs₂NbSCl₅ from Alexandria"]}, "opposite_growth": {"chemical_potentials_from_elements_at_0_K_eV": {"Cs": -3.2}, "in_equilibrium_with": ["solid CsCl from the Materials Project", "solid NbS₃ from the Materials Project", "solid Cs₂NbSCl₅ from Alexandria"], "adds_to_formation_energy_eV": 0.16}, "unpaired_electrons": {"0": 1, "-1": 0}, "capture_of_a_carrier": {"charge_before": 0, "captures": "electron", "zero_phonon_line_eV": 1.73, "relaxation_energy_eV": 0.53, "mean_phonon_energy_meV": 32, "huang_rhys_factor": 16.3, "classical_barrier_to_nonradiative_capture_eV": 0.68, "emission_peak_if_radiative_eV": 1.2, "emission_width_at_300_K_eV": 0.41}}, "structure": {"cell": {"a": 7.167, "b": 10.336, "c": 16.25}, "sites": [["Cs", "2a", 0, 0, 0], ["Cs", "8l", 0, 0.2798, 0.3369], ["Nb", "4j", 0.5, 0, 0.4106], ["S", "8n", 0.2475, 0.4029, 0], ["Cl", "2b", 0, 0.5, 0.5], ["Cl", "8l", 0, 0.254, 0.1295], ["Cl", "8m", 0.2596, 0, 0.2962]], "relaxed_in": "r²SCAN+rVV10", "starting_structure": "a calculated one from the Materials Project"}, "ground_state": {"method": "r²SCAN+rVV10", "program": "our DFT code", "energy_above_hull_meV_per_atom": 0, "magnetic_order": "none"}, "notes_on_the_results": {"notes": ["Aligned by the mean electrostatic potential, HSE06's valence-band top lies 0.41 eV below r²SCAN+rVV10's, and its conduction-band bottom 0.42 eV above r²SCAN+rVV10's, whose gap is 1.86 eV with the supercell's settings. Unless it is said below, a deep level stays put while those edges move, so its depth changes by that edge's shift.", "At the level (0/−1) the hole is localised on a bonded pair of Nb that were 2.91 Å apart. Its energy is taken from the orbital that it empties, in the distorted cell with that orbital filled, since r²SCAN would spread it out, and moves with the valence-band top from r²SCAN to HSE06. It isn't known whether the defect can turn positive, since no starting structure put a second hole into the first one's distortion.", "At a charge of −1, its 6 nearest Cl (at first 3.36 to 3.58 Å away) move by up to 0.4 Å outwards. At a charge of 0 the defect has the localised hole. It is shared by two Nb that were already bonded, and hold 40% of its orbital each. Their bond lengthens from 2.91 to 3.11 Å. The first Nb's 4 bonds to S, of 2.51 Å, lengthen by 0.01 Å, and its 4 bonds to Cl, of 2.56 to 2.62 Å, shorten by between 0.02 and 0.08 Å.", "At a charge of 0 the defect can capture an electron from the conduction-band bottom, which frees 1.73 eV. The atoms then move, by 3.3 amu^½ Å in mass-weighted distance, and give 0.53 eV to phonons, so the emission peaks at 1.20 eV. Of that relaxation, 0.19 eV is the correction for the cell's size, mostly for the ions' polarisation beyond it. The motion and its forces are only those within the cell. By the forces that set off that motion, the phonons' mean energy is 32 meV, and so the Huang–Rhys factor is 16. That makes the band 0.31 eV wide at half its height in the cold, and 0.41 eV at 300 K. The two states' parabolas cross 0.68 eV up, which is the classical barrier to capture without light. Any error in HSE06's gap passes into these energies. Stiff modes rule the phonons' mean energy, so the Huang–Rhys factor is a lower bound. The electron is taken from its band's edge, though by this method it first traps itself in this crystal, by 0.69 eV, which would lower the zero-phonon line by as much. In our tests in GaN, this method's emission peaks were 0.15 to 0.9 eV too low.", "By this method a hole also traps itself in the perfect crystal, by 0.40 eV, so no more than the rest of its depth binds it to the defect.", "Cl₂ is taken as no richer than at 1000 K and 1 bar, and all else is at 0 K. With the Fermi level less than 1.38 eV below the conduction-band bottom its energy is below zero, so it would form until it had pushed the Fermi level back.", "HSE06 often makes so wide a gap too narrow, by a few tenths of an eV or, in the widest, by over 2 eV, so levels may lie further from one edge or both than is given, and one just inside the true gap may be missed. The edges' error also passes into the formation energies of charged states, and of those with a shallow or localised carrier."]}, "run_times": {"this_property": ["Our DFT code, r²SCAN single point, 2 runs (20 atoms): 14 s (24 k-points) and 35 s (72 k-points) on 4 vCPUs (AMD EPYC).", "Our DFT code, r²SCAN single point with band energies, 2 runs (20 atoms, 24 k-points): 12 s (bands at 24 k-points) and 25 s (bands at 35 k-points) on 16 vCPUs (AMD EPYC).", "Our DFT code, HSE06 single point (20 atoms, 32 k-points): 1.7 min on 32 vCPUs (Intel Xeon).", "Our DFT code, r²SCAN single point with band energies (20 atoms, 45 k-points, bands at 4 k-points): 16 s on 4 vCPUs (AMD EPYC).", "Our DFT code, r²SCAN DFPT Γ-point phonons, permittivity and Born charges with their ground state (20 atoms, 24 k-points, further k-points of its own for the field's response): 68 s on 16 vCPUs (AMD EPYC).", "pydefect, finite-size charge corrections, 24 runs: 2 to 5 s each on 4 vCPUs (AMD EPYC), summing to 76 s.", "Its runs, timed or not, include those on the perfect crystal, and any on an element, but not those behind its hull of competing phases."]}}